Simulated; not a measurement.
{"material": "I4/mmm NbPd₃(001) on P6/mmm TiB₂(10-12)", "family": "joints between two conductors", "design": {"substrate": "TiB2", "film": "NbPd3", "fit": 1}, "method": "One abrupt interface between two stoichiometric slabs in vacuum, at 0 K, with the film strained to the substrate. Indices are on the axes of each space group's standard setting. Each crystal was relaxed beforehand in r²SCAN+rVV10 in VASP. The learned potential PET-MAD ranked its faces and endings, and with D3 chose the arrangement, and but for magnetic metals and some other magnets set the film's thinning and inner displacements and each slab's far face, which DFT holds as they are. r²SCAN+rVV10 in our DFT code (PAW, 480 eV, dipole correction) relaxed up to 6 Å on each side of the interface, and the same atoms of each slab alone, for up to three pairs of endings. The values are those of the pair with the highest work of separation less the cost of its two cuts, which is the potential's less what the bare slabs gain in DFT.", "check_against_measurements": {"summary": "The works were compared with published values for 30 pairs. The 6 pairs of solid elements, whose values rest on estimated surface energies, were 0.27 J/m² off (root mean square), but the 24 of a metal on a carbide, nitride or boride, mostly measured as liquid drops and then raised by 28% (the median by which the solid metals' calculated surface energies exceed their liquids' measured surface tensions), were 1.3 J/m² too high on average, and their differences hardly beat predicting none (1.15 against 1.26 J/m²). The work functions of 41 faces, nearly all of elements, were 0.31 eV off, and 0.11 eV too low on average. Works between other compounds, and the distance, are unchecked. About a fifth of the library was added after this comparison: most of its magnets, ordered alloys and semimetals, every crystal of over 24 atoms, and those with Pr, Nd or a noble gas.", "properties": {"work of separation": {"bar": "missed, with an error in a change of 1.18 J/m², against a bar of 0.45 and 1.44 for predicting no change", "least_change_taken_as_resolved": "1.45 J/m²"}, "contact potential": {"bar": "missed, with an error in a change of 0.41 eV, against a bar of 0.30 and 0.82 for predicting no change", "least_change_taken_as_resolved": "0.45 eV"}}}, "warnings": ["Nothing tests how far the two crystals would react in time, or whether this interface could be grown. Other faces, endings or oxygen contents can give very different values."], "caution": "Some of these results are doubtful; see the notes after them.", "substrate": {"formula": "TiB2", "space_group": "P6/mmm", "lattice_lengths_A": [3.026, 3.026, 3.219], "face": "(10-12)", "cells_in_the_ending": 1, "outer_planes_before_relaxing": "B, B at 0.5 Å, Ti at 0.9 Å, B at 1.4 Å", "on_the_relaxed_bare_face": "each element's outermost atom lies at a depth of 0.0 Å for B and 0.7 Å for Ti", "bare_work_function_eV": 5.13}, "film": {"formula": "NbPd3", "space_group": "I4/mmm", "lattice_lengths_A": [3.896, 3.896, 7.995], "face": "(001)", "cells_in_the_ending": 1, "outer_planes_before_relaxing": "NbPd, Pd₂ at 2.0 Å", "on_the_relaxed_bare_face": "each element's outermost atom lies at a depth of 0.0 Å for Pd and 0.1 Å for Nb", "note": "The lattice lengths are the unstrained crystal's, and the bare levels the strained film's.", "bare_work_function_eV": 4.78}, "fit": "5 cells of NbPd₃(001) on 4 of TiB₂(10-12), with [2-10] along [5-4-1-3], in 74.5 Å² and 156 atoms; the film is strained by −0.1% and −1.8% in the plane and +1.1% along its normal", "values": {"work_of_separation_J_per_m2": 4.35, "shortest_distance_across_A": 2.15, "contact_potential_eV": -0.35}, "standard_errors": {"work_of_separation_J_per_m2": 0.01, "contact_potential_eV": 0.84, "shortest_distance_across_A": 0.02}, "definitions": {"work_of_separation_J_per_m2": "The energy to part the interface into two relaxed slabs, with the film still strained.", "shortest_distance_across_A": "The shortest distance between an atom of the substrate and one of the film.", "contact_potential_eV": "The film's work function less the substrate's, on the bare faces that join.", "standard_errors": "Rough allowances for tied endings, a field in a slab, charge in r²SCAN's bands or a semimetal's gap on the k-mesh. They aren't statistical, and leave out the method's own error."}, "search": ["the learned potential PET-MAD, with D3's dispersion, relaxed 32 placings of 4 pairs of endings, and has a work of separation of 4.84 J/m² for this one", "TiB₂ ends, before relaxing and in one cell of its face, in B, B at 0.5 Å, Ti at 0.9 Å, B at 1.4 Å", "NbPd₃ ends, before relaxing and in one cell of its face, in NbPd, Pd₂ at 2.0 Å"], "other_endings": ["in the same DFT with TiB₂ ending in Ti, B at 0.5 Å, B at 0.9 Å, Ti at 1.4 Å, which ranks 0.04 J/m² behind: contact potential +1.34 eV and work of separation 4.32 J/m², with a bare work function of 3.44 eV for TiB₂ and Pd–B nearest across (its joined cell's furthest atom, of Pd, moved 1.05 Å)", "in the same DFT with TiB₂ ending in Ti, B at 0.5 Å, B at 0.9 Å, Ti at 1.4 Å and NbPd₃ ending in Pd₂, NbPd at 2.0 Å, which ranks 0.67 J/m² behind: contact potential +0.95 eV and work of separation 3.69 J/m², with a bare work function of 3.44 eV for TiB₂, a bare work function of 4.40 eV for NbPd₃ and Pd–B nearest across (its joined cell's furthest atom, of Pd, moved 0.42 Å)", "another pair of endings ties with the first, in this ranking or in the potential's alone, so its values could have come first"], "bonding": "shortest distance across 2.15 Å (Pd–B, the film's atom first); contacts within 1.17 times their covalent radii and 0.7 Å of both atoms' shortest: Pd–B 12.1 per nm² at 2.15–2.37 Å, Nb–B 25.5 per nm² at 2.28–2.63 Å, Pd–Ti 5.4 per nm² at 2.67–3.06 Å, Nb–Ti 6.7 per nm² at 2.84–3.25 Å", "structure": {"cell_A": [[6.053, 6.151, 0.0], [-6.053, 6.151, 0.0], [0.0, 0.0, 35.84]], "symbols": "Ti B B Ti B B Ti B B Ti B B Ti B B Ti B B Ti B B Ti B B Ti B B Ti B B Ti B B Ti B B Ti B B Ti B B Ti B B Ti B B Ti B B Ti B B Ti B B Ti B B Ti B B Ti B B Ti B B Ti B B Ti B B Ti B B Ti B B Ti B B Ti B B Ti B B Ti B B Ti B B Pd Pd Nb Pd Pd Pd Nb Pd Pd Pd Nb Pd Pd Pd Nb Pd Pd Pd Nb Pd Pd Pd Nb Pd Pd Pd Nb Pd Pd Pd Nb Pd Pd Pd Nb Pd Pd Pd Nb Pd Pd Pd Nb Pd Pd Pd Nb Pd Pd Pd Nb Pd Pd Pd Nb Pd Pd Pd Nb Pd", "substrate_atoms": 96, "positions_from_the_learned_potential_A": [[-3.03, 6.74, 7.0], [0.0, 10.54, 7.43], [4.54, 5.12, 7.68], [-1.51, 9.01, 8.29], [-1.51, 6.63, 8.72], [-3.03, 7.39, 9.17], [3.03, 5.06, 9.68], [-0.0, 8.87, 10.12], [-1.51, 9.62, 10.56], [-1.51, 7.28, 11.02], [4.54, 4.96, 11.48], [3.03, 5.7, 11.93], [3.02, 3.36, 12.39], [-0.0, 7.18, 12.84], [-1.52, 7.93, 13.29], [4.54, 5.6, 13.75], [-1.52, 9.42, 14.19], [3.02, 4.01, 14.66], [-3.02, 7.82, 15.14], [0.01, 11.65, 15.6], [-1.5, 6.23, 16.09], [-1.5, 10.07, 16.43], [-1.5, 7.77, 16.86], [-3.0, 8.45, 17.47], [-0.0, 0.59, 7.0], [3.03, 4.39, 7.43], [1.51, 5.12, 7.68], [1.51, 2.85, 8.29], [-4.54, 6.63, 8.72], [-0.0, 1.24, 9.17], [0.0, 5.06, 9.68], [-3.03, 8.87, 10.12], [1.51, 3.47, 10.56], [-4.54, 7.28, 11.02], [1.51, 4.96, 11.48], [0.0, 5.7, 11.93], [0.0, 3.36, 12.39], [-3.03, 7.18, 12.85], [1.51, 1.78, 13.3], [1.51, 5.6, 13.76], [1.51, 3.26, 14.21], [0.0, 4.03, 14.65], [0.01, 1.66, 15.12], [3.01, 5.51, 15.59], [-4.53, 6.24, 16.08], [1.51, 3.9, 16.45], [1.52, 1.58, 17.02], [-0.01, 2.3, 17.27], [-0.0, 6.74, 7.0], [-3.03, 4.39, 7.43], [-4.54, 5.12, 7.68], [1.51, 9.01, 8.29], [1.51, 6.63, 8.72], [-0.0, 7.39, 9.17], [0.0, 11.21, 9.68], [3.03, 8.87, 10.12], [1.51, 9.62, 10.56], [1.51, 7.28, 11.02], [-4.54, 4.96, 11.48], [0.0, 11.85, 11.93], [-0.0, 9.52, 12.38], [3.03, 7.19, 12.84], [1.52, 7.93, 13.29], [-4.54, 5.61, 13.77], [1.52, 9.43, 14.2], [0.0, 10.17, 14.64], [-0.01, 7.82, 15.08], [-3.01, 5.5, 15.65], [1.48, 6.25, 16.05], [1.51, 10.08, 16.44], [1.49, 7.79, 16.84], [-0.02, 8.53, 17.22], [3.02, 6.74, 7.0], [0.0, 4.39, 7.43], [-1.51, 5.12, 7.68], [-1.51, 2.85, 8.29], [4.54, 6.63, 8.72], [3.03, 7.39, 9.17], [-3.03, 5.06, 9.68], [-0.0, 2.72, 10.12], [-1.51, 3.47, 10.56], [4.54, 7.28, 11.02], [-1.51, 4.96, 11.48], [-3.03, 5.7, 11.93], [-3.02, 3.37, 12.38], [0.0, 1.03, 12.84], [-1.51, 1.78, 13.29], [-1.51, 5.6, 13.76], [-1.51, 3.27, 14.2], [-3.02, 4.04, 14.65], [3.03, 7.84, 15.11], [-0.01, 5.5, 15.6], [4.52, 6.24, 16.04], [-1.47, 3.88, 16.44], [-1.53, 1.6, 16.85], [3.01, 8.6, 17.32], [2.89, 8.62, 28.84], [-0.74, 3.7, 28.84], [-2.56, 4.31, 26.97], [-1.35, 1.85, 26.95], [-0.74, 3.7, 24.93], [2.89, 8.62, 24.93], [-1.34, 1.84, 22.9], [-2.58, 4.33, 22.93], [2.88, 8.66, 21.04], [-0.75, 3.77, 20.93], [-2.73, 4.42, 18.96], [-1.49, 2.12, 18.95], [0.47, 1.24, 28.84], [-3.16, 8.62, 28.84], [1.07, 3.08, 26.97], [-3.77, 6.78, 26.95], [-3.16, 8.62, 24.93], [0.47, 1.24, 24.93], [-3.79, 6.75, 22.93], [1.06, 3.1, 22.9], [0.42, 1.23, 20.92], [-3.16, 8.6, 21.02], [1.05, 3.06, 19.1], [-3.71, 6.79, 18.96], [1.68, 4.93, 28.84], [4.1, 6.16, 28.84], [2.29, 6.77, 26.97], [3.49, 4.32, 26.95], [4.1, 6.16, 24.93], [1.68, 4.93, 24.93], [3.5, 4.34, 22.87], [2.34, 6.75, 22.91], [1.69, 4.96, 20.86], [4.11, 6.13, 20.73], [2.95, 6.29, 17.89], [3.47, 4.05, 18.88], [-0.74, 9.85, 28.84], [-4.37, 4.93, 28.84], [-0.14, 11.7, 26.97], [1.07, 9.24, 26.95], [-4.37, 4.93, 24.93], [-0.74, 9.85, 24.93], [1.06, 9.23, 22.93], [-0.17, 11.7, 22.9], [-0.71, 9.85, 20.9], [-4.43, 4.94, 20.89], [-0.08, 12.22, 17.95], [1.37, 8.63, 18.85], [-1.95, 6.16, 28.84], [0.47, 7.39, 28.84], [-1.35, 8.0, 26.97], [-0.14, 5.55, 26.95], [0.47, 7.39, 24.93], [-1.95, 6.16, 24.93], [-0.12, 5.54, 22.96], [-1.33, 8.01, 22.93], [-1.94, 6.14, 20.96], [0.49, 7.34, 21.02], [-1.25, 7.96, 19.11], [-0.29, 5.43, 18.41]], "relaxed_positions_A": [[-3.03, 6.74, 7.0], [0.0, 10.54, 7.43], [4.54, 5.12, 7.68], [-1.51, 9.01, 8.29], [-1.51, 6.63, 8.72], [-3.03, 7.39, 9.17], [3.03, 5.06, 9.68], [-0.0, 8.87, 10.12], [-1.51, 9.62, 10.56], [-1.51, 7.28, 11.02], [4.54, 4.96, 11.48], [3.03, 5.7, 11.93], [3.02, 3.36, 12.4], [-0.0, 7.18, 12.85], [-1.52, 7.93, 13.3], [4.53, 5.6, 13.77], [-1.52, 9.42, 14.21], [3.02, 4.01, 14.68], [-3.03, 7.83, 15.16], [-0.0, 11.64, 15.62], [-1.51, 6.23, 16.12], [-1.52, 10.06, 16.42], [-1.51, 7.78, 16.9], [-3.0, 8.44, 17.5], [-0.0, 0.59, 7.0], [3.03, 4.39, 7.43], [1.51, 5.12, 7.68], [1.51, 2.85, 8.29], [-4.54, 6.63, 8.72], [-0.0, 1.24, 9.17], [0.0, 5.06, 9.68], [-3.03, 8.87, 10.12], [1.51, 3.47, 10.56], [-4.54, 7.28, 11.02], [1.51, 4.96, 11.48], [0.0, 5.7, 11.93], [0.0, 3.36, 12.39], [-3.03, 7.18, 12.86], [1.51, 1.78, 13.31], [1.51, 5.6, 13.78], [1.51, 3.26, 14.23], [-0.0, 4.03, 14.67], [0.01, 1.65, 15.15], [3.0, 5.5, 15.62], [-4.53, 6.23, 16.11], [1.5, 3.91, 16.48], [1.52, 1.57, 17.07], [-0.01, 2.32, 17.31], [-0.0, 6.74, 7.0], [-3.03, 4.39, 7.43], [-4.54, 5.12, 7.68], [1.51, 9.01, 8.29], [1.51, 6.63, 8.72], [-0.0, 7.39, 9.17], [0.0, 11.21, 9.68], [3.03, 8.87, 10.12], [1.51, 9.62, 10.56], [1.51, 7.28, 11.02], [-4.54, 4.96, 11.48], [0.0, 11.85, 11.93], [-0.0, 9.52, 12.39], [3.03, 7.18, 12.85], [1.52, 7.94, 13.29], [-4.54, 5.6, 13.78], [1.52, 9.43, 14.21], [-0.0, 10.17, 14.66], [-0.01, 7.83, 15.1], [-3.01, 5.49, 15.66], [1.48, 6.26, 16.08], [1.52, 10.07, 16.45], [1.5, 7.79, 16.87], [-0.02, 8.53, 17.26], [3.02, 6.74, 7.0], [0.0, 4.39, 7.43], [-1.51, 5.12, 7.68], [-1.51, 2.85, 8.29], [4.54, 6.63, 8.72], [3.03, 7.39, 9.17], [-3.03, 5.06, 9.68], [-0.0, 2.72, 10.12], [-1.51, 3.47, 10.56], [4.54, 7.28, 11.02], [-1.51, 4.96, 11.48], [-3.03, 5.7, 11.93], [-3.03, 3.37, 12.39], [-0.0, 1.03, 12.85], [-1.51, 1.78, 13.3], [-1.51, 5.6, 13.77], [-1.51, 3.27, 14.22], [-3.02, 4.03, 14.66], [3.02, 7.84, 15.12], [-0.01, 5.5, 15.63], [4.51, 6.22, 16.07], [-1.49, 3.89, 16.44], [-1.54, 1.59, 16.89], [3.01, 8.59, 17.33], [2.93, 8.59, 28.89], [-0.71, 3.67, 28.88], [-2.52, 4.28, 27.01], [-1.31, 1.82, 27.0], [-0.71, 3.66, 24.97], [2.93, 8.59, 24.97], [-1.3, 1.81, 22.94], [-2.53, 4.3, 22.98], [2.9, 8.62, 21.07], [-0.71, 3.73, 20.98], [-2.67, 4.35, 19.08], [-1.46, 2.09, 18.99], [0.5, 1.21, 28.89], [-3.13, 8.59, 28.88], [1.11, 3.05, 27.01], [-3.74, 6.74, 27.0], [-3.13, 8.59, 24.97], [0.5, 1.2, 24.97], [-3.76, 6.72, 23.0], [1.1, 3.07, 22.95], [0.45, 1.2, 20.97], [-3.12, 8.56, 21.05], [1.14, 3.0, 19.15], [-3.69, 6.72, 18.98], [1.71, 4.9, 28.89], [4.14, 6.13, 28.88], [2.32, 6.74, 27.01], [3.53, 4.28, 27.0], [4.14, 6.13, 24.97], [1.72, 4.89, 24.97], [3.53, 4.31, 22.9], [2.37, 6.71, 22.95], [1.72, 4.93, 20.88], [4.14, 6.1, 20.81], [2.93, 6.27, 17.93], [3.54, 4.02, 18.9], [-0.71, 9.82, 28.89], [-4.34, 4.9, 28.88], [-0.1, 11.66, 27.01], [1.11, 9.2, 27.0], [-4.34, 4.9, 24.97], [-0.71, 9.82, 24.97], [1.09, 9.2, 22.98], [-0.14, 11.66, 22.95], [-0.66, 9.81, 20.92], [-4.38, 4.92, 20.95], [-0.08, 12.21, 17.96], [1.37, 8.65, 18.89], [-1.92, 6.13, 28.89], [0.5, 7.36, 28.88], [-1.31, 7.97, 27.01], [-0.1, 5.51, 27.0], [0.5, 7.36, 24.97], [-1.92, 6.12, 24.97], [-0.07, 5.51, 23.02], [-1.3, 7.97, 22.98], [-1.9, 6.12, 20.99], [0.53, 7.32, 21.06], [-1.24, 7.9, 19.16], [-0.26, 5.36, 18.51]], "largest_force_eV_per_A": 0.037}, "notes_on_the_results": {"warnings": ["The joined cell has rearranged, moving an atom of Nb in NbPd₃ by 1.3 Å, and another search could end elsewhere."]}, "run_times": ["structure search with the learned potential PET-MAD and D3 (156 atoms): 344 s on 16 vCPUs (AMD EPYC).", "r²SCAN+rVV10 relaxation of a slab in our DFT code, 7 runs (60 to 156 atoms): 38 to 1,052 s each on 16 vCPUs (AMD EPYC, Intel Xeon).", "r²SCAN+rVV10 single point of a slab in our DFT code, 7 runs (60 to 156 atoms): 30 to 435 s each on 16 vCPUs (AMD EPYC)."]}